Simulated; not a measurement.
{"formula": "Cr2TiSe6", "space_group": "C2/m", "property": "plasma frequency and Fermi velocity", "method": {"name": "r²SCAN+rVV10", "program": "The DFT code and BoltzTraP2 26.3.1", "known_error": "In our tests on 28 metals, its plasma frequencies missed the measured ones by 13% in the median and were mostly too high, most of all in the magnets Fe and FeSn, at 1.7 and 2.6 times the measured."}, "notes": ["BoltzTraP2 interpolated the bands from 826 irreducible k-points. The sums over the Fermi surface are at 300 K, without spin–orbit coupling. The plasma frequency is Drude's, unscreened. All electrons are taken to have one mean free path λ, which isn't calculated. Correlations that make electrons heavier are left out.", "These are the figures of the magnetic order that is given, and can change much with that order.", "The remaining notes are on the crystal's structure and ground state.", "Without a U, r²SCAN+rVV10 can turn an insulating sulfide or selenide with moments into a metal, as r²SCAN did GaV₄S₈ in our tests, though most such metals had no gap in HSE06 either.", "r²SCAN+rVV10 can give a metal moments that are too large, or that the real one lacks, and can choose the wrong order."], "structure": {"cell": {"a": 15.9, "b": 3.495, "c": 7.269, "beta": 107.3}, "sites": [["Cr", "4i", 0.3361, 0, 0.678], ["Ti", "2a", 0, 0, 0], ["Se", "4i", 0.1666, 0, 0.0806], ["Se", "4i", 0.1725, 0, 0.5742], ["Se", "4i", 0.4999, 0, 0.7471]], "relaxed_in": "r²SCAN+rVV10", "starting_structure": "a calculated one from the Alexandria database"}, "values": {"plasma_frequency_eV": 2.64, "rms_fermi_velocity_1e5_m_per_s": 3.67, "resistivity_times_mean_free_path_1e-16_ohm_m2": 29.0, "lowest_plasma_frequency_eV": 1.8, "highest_plasma_frequency_eV": 3.27, "resistivity_times_mean_free_path_along_best_axis_1e-16_ohm_m2": 17.3, "resistivity_times_mean_free_path_along_worst_axis_1e-16_ohm_m2": 64.5, "spin_polarisation_of_current_percent": -19}, "ground_state": {"method": "r²SCAN+rVV10", "program": "dft", "energy_above_hull_meV_per_atom": 44, "magnetic_order": "ferromagnetic"}, "notes_on_the_results": {"notes": ["The plasma frequency is 3.27 eV along b, 2.64 at 28° from [101] and 1.80 at 14° from [10−1], with a root mean square of 2.64.", "The resistivity times λ is 17.3 × 10⁻¹⁶ Ω m² along b, 33.3 at 31° from the normal to the ab plane and 64.5 at 10° from [10−1], with a harmonic mean of 29.0.", "The mean plasma frequency is 1.68 eV for the majority spin and 2.04 eV for the minority spin, which add in squares. In these sums the two spins have 0.31 and 0.11 states per eV and atom, with root-mean-square velocities of 2.72 and 5.48 × 10⁵ m/s. With one relaxation time, the current's spin polarisation is 19%, in favour of the minority spin."]}, "run_times": {"this_property": ["r²SCAN+rVV10 single point with band energies, 6 runs (9 atoms, 600 k-points, spin-polarised): from 25 s (bands at 320 k-points) to 39 s (bands at 413 k-points) on 16 vCPUs (AMD EPYC), summing to 3.4 min.", "BoltzTraP2, band interpolation and Boltzmann transport, 3 runs (9 atoms, 10 bands): from 5 s (112 irreducible k-points) to 7 s (826 irreducible k-points) on 4 vCPUs (AMD EPYC), summing to 17 s.", "Together these used 56 vCPU-minutes."]}}